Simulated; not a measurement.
{"formula": "Tl3(CO3)F", "space_group": "P6_3/m", "property": "refractive index and optical absorption", "method": {"name": "r²SCAN by independent particles, moved to HSE06's gap, without excitons, local fields, phonons or spin–orbit coupling", "program": "dft", "known_error": "In our tests on 54 crystals with direct gaps over 1.2 eV, it missed the refractive index measured below the gap by 3% on average, while Abbe numbers were about a quarter too high, and absorption near the edge was often only half the measured."}, "notes": ["Local fields, which are strong in a molecule or a molecular ion, would lower the index most along its bonds, and can halve the birefringence, though they hardly changed a carbonate's. If p, d or f levels of Tl form a band edge, spin–orbit coupling mixes them, which can brighten a weak or forbidden transition, though not one that parity forbids.", "The onsets share the error of HSE06's gap. In our tests on 150 semiconductors to which it gave 1 to 4 eV, HSE06 missed the measured gap by 0.3 eV on average, and was up to about 1 eV too narrow in ionic ones.", "In our tests on five halides of Tl or Pb, HSE06's gap with the coupling was 0.4 to 1.0 eV narrower than the measured one.", "Coordinates of k are in the reciprocal axes of the conventional cell.", "The remaining notes are on the crystal's structure and ground state.", "The gap in r²SCAN is typically 20 to 30% too narrow, by our tests.", "With spin–orbit coupling a gap in r²SCAN is usually too narrow, so it needn't be nearer the real one than the gap without."], "caution": "Some of these results are doubtful; see the notes after them.", "structure": {"cell": {"a": 7.516, "c": 6.011}, "sites": [["Tl", "6h", 0.3367, 0.0848, 0.25], ["C", "2c", "1/3", "2/3", 0.25], ["O", "6h", 0.1732, 0.6879, 0.25], ["F", "2b", 0, 0, 0]], "relaxed_in": "r²SCAN", "starting_structure": "a calculated one from the Materials Project"}, "values": {"refractive_index_at_long_wavelengths": 2.06, "electronic_permittivity": 4.23, "refractive_index_at_589_nm": 2.13, "refractive_index_at_589_nm_by_polarisation": {"across c": 2.19, "along c": 2.02}, "birefringence_at_long_wavelengths": 0.148, "birefringence_at_589_nm": 0.168, "abbe_number": 19, "onset_of_direct_absorption_at_1_per_μm_eV": 4.0, "onset_above_band_gap_eV": 0.43, "onset_of_direct_absorption_at_10_per_μm_eV": 4.23, "direct_absorption_at_589_nm_per_μm": 0, "efficiency_of_an_ideal_solar_cell_0.5_μm_thick_by_direct_absorption_percent": 0.0}, "ground_state": {"method": "r²SCAN", "program": "dft", "energy_above_hull_meV_per_atom": 6, "magnetic_order": "none"}, "notes_on_the_results": {"notes": ["Every transition is moved up by 0.72 eV, which makes the least direct gap 4.00 eV, as in HSE06. The band gap in HSE06 is 3.57 eV, and without phonons nothing is absorbed between the two.", "The transition across r²SCAN's least direct gap, at a point near k = (0, 0, 0.08), is weak: its Kane energy 2|p|²/m is 0.16 eV, as a mean over polarisations (0.00 across c and 0.47 along c). The first transition at that point whose mean Kane energy is 1 eV or more lies 0.59 eV higher.", "The polarisations' onsets lie close together: their spread, from where one reaches 1 per μm to where all do, is 0.05 eV.", "Up to 11 eV, the mean ε₂, smoothed, has peaks of 5.6 at 5.3 eV and 5.0 at 8.7 eV.", "Spin–orbit coupling, which is left out, narrows the least direct gap by 0.14 eV, and may move the onsets by as much.", "The remaining notes are on the crystal's structure and ground state.", "The crystal's relaxation began in space group P2_1/m with 16 atoms in the primitive cell, and ended within 0.03 Å of the higher symmetry of space group P6_3/m."]}, "run_times": {"this_property": ["HSE06 single point with band energies (16 atoms, 36 k-points, bands at 11 k-points): 35 s on 16 vCPUs (AMD EPYC).", "r²SCAN single point with independent-particle optics, 2 runs (16 atoms, 75 k-points): 21 s (1 k-point for the optics, 29 empty bands) and 8.3 min (59 empty bands) on 4 vCPUs (AMD EPYC).", "Together these used 44 vCPU-minutes."]}}